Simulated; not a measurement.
{"series": "Crystals of Cd2 with 2 ligands bound by 2 S, 2 ligands bound by 2 S to 2 metal atoms", "what_changes": "the ligands, or the crystal's form", "about": "These values are gathered from the members' own records, and the series may have further members that aren't given here. A pair of members is compared in the methods that have both. The methods disagree on it if two put it in opposite orders, each by more than any stated margin, and it's otherwise too close to tell if one is within that margin. Signs are counted likewise. A percentage is null where the mean size is within the margin. Agreement between methods doesn't show that they're right.", "quantities": [{"quantity": "the static energy of sublimation, in kJ/mol", "methods_and_checks": ["Plane-wave PAW DFT in VASP 6.6.1, at 520 eV, without spin–orbit coupling. rev-vdW-DF2 relaxed the crystal, with its cell and in its starting symmetry unless a mode at Γ proved clearly unstable, and the free molecule. r²SCAN-D4, r²SCAN+rVV10 and, in all but the dearest crystals, PBE0-D4 are single points on those structures. The compound is taken to stay this crystal and to evaporate whole: melting, other crystal forms, the loss of a ligand and decomposition weren't calculated, so a value doesn't show that it can be sublimed. In a check against measurements, rev-vdW-DF2 met our marks for enthalpies and temperatures, but missed our mark for changes between like compounds. They're mostly halides, carbonyls, cyclopentadienyls and β-diketonates, with no amide or alkoxide. Some vibrations, single points and gases' shapes were redone after its first scores. On 69 measured crystals the enthalpy's mean error was 13% in rev-vdW-DF2, 13% in r²SCAN-D4, 19% in r²SCAN+rVV10 and 11% in PBE0-D4, with biases of +8%, +3%, +17% and +3%. Part of that is the measurements', as two of one compound differ by 13% on average, in the 39 that have several. In rev-vdW-DF2 the change between 92 like pairs was off by 14 kJ/mol (81% of its mean size), with the right sign in 40 of the 53 changes of 10 kJ/mol or more. On 29, the kelvins at which a measured pressure is reached were off by 8%, 12%, 8% and 12%, in that order of methods, and the pressures by a mean 1.0, 1.6, 1.0 and 1.7 powers of ten. For the 16 metal-organics, hypothetical packings included, log10 of the calculated pressure over the measured one averaged +1.2, +1.9, +0.1 and +2.4, and 9 M(acac)3's entropies of sublimation were 12 to 20% too high, which r²SCAN+rVV10's high enthalpies offset. Hypothetical packings were off by 24% in 25 enthalpies and 15% in 6 temperatures, in rev-vdW-DF2. The worst temperature, ZrBr4's, was off by -44%."], "members": [{"member": "Cd2(S2CNEt2)4 (S2CNEt2 is CCN(CC)C(=S)[S-]) in P2_1/c, COD 8100548", "rev-vdW-DF2": 253.5, "r²SCAN-D4": 225.0, "r²SCAN+rVV10": 257.0, "PBE0-D4": 223.2}, {"member": "Cd2(C7H12NS2)4 (C7H12NS2 is CC1CCN(C(=S)[S-])CC1) in P-1, COD 1551698", "note": "Free CdC14H24N2S4 (the monomer) has 2 modes under 15 cm⁻¹ in size. Unless it's only a group's turning, such a mode swings too far in the harmonic model, and each may overstate the pressure two to four times.", "rev-vdW-DF2": 283.9, "r²SCAN-D4": 248.4, "r²SCAN+rVV10": 284.4, "PBE0-D4": 252.2}, {"member": "Cd2(C7H14NS2)4 (C7H14NS2 is CC(C)N(C(=S)[S-])C(C)C) in P2_1/c, COD 2008195", "note": "Free CdC14H28N2S4 (the monomer) has 2 modes under 15 cm⁻¹ in size. Unless it's only a group's turning, such a mode swings too far in the harmonic model, and each may overstate the pressure two to four times.", "rev-vdW-DF2": 267.9, "r²SCAN-D4": 236.6, "r²SCAN+rVV10": 272.7, "PBE0-D4": 232.3}], "agreement": {"margin": 2.0, "all methods": {"on_each_member's_sign": {"agree": 3, "disagree": 0}, "on_each_pair's_order": {"agree": 3, "disagree": 0}}, "r²SCAN-D4 against rev-vdW-DF2": {"on_each_member's_sign": {"agree": 3, "disagree": 0}, "on_each_pair's_order": {"agree": 3, "disagree": 0}, "mean_difference": -31.8, "mean_absolute_difference_as_percent_of_the_mean_size": 11.8, "mean_absolute_difference_in_changes_between_members_as_percent_of_their_mean_size": 23.0}, "r²SCAN+rVV10 against rev-vdW-DF2": {"on_each_member's_sign": {"agree": 3, "disagree": 0}, "on_each_pair's_order": {"agree": 3, "disagree": 0}, "mean_difference": 2.93, "mean_absolute_difference_as_percent_of_the_mean_size": 1.1, "mean_absolute_difference_in_changes_between_members_as_percent_of_their_mean_size": 14.1}, "PBE0-D4 against rev-vdW-DF2": {"on_each_member's_sign": {"agree": 3, "disagree": 0}, "on_each_pair's_order": {"agree": 3, "disagree": 0}, "mean_difference": -32.5, "mean_absolute_difference_as_percent_of_the_mean_size": 12.1, "mean_absolute_difference_in_changes_between_members_as_percent_of_their_mean_size": 17.4}}}, {"quantity": "the temperature at which the crystal's vapour pressure is 133 Pa, in K", "methods_and_checks": ["Plane-wave PAW DFT in VASP 6.6.1, at 520 eV, without spin–orbit coupling. rev-vdW-DF2 relaxed the crystal, with its cell and in its starting symmetry unless a mode at Γ proved clearly unstable, and the free molecule. r²SCAN-D4, r²SCAN+rVV10 and, in all but the dearest crystals, PBE0-D4 are single points on those structures. The compound is taken to stay this crystal and to evaporate whole: melting, other crystal forms, the loss of a ligand and decomposition weren't calculated, so a value doesn't show that it can be sublimed. Every method shares rev-vdW-DF2's harmonic vibrations. The crystal has no thermal expansion or disorder, which overstates the entropy of sublimation and the pressure. The gas is ideal, with one conformer and any mirror image. Above its melting point the real pressure is the liquid's, which is lower. In a check against measurements, rev-vdW-DF2 met our marks for enthalpies and temperatures, but missed our mark for changes between like compounds. They're mostly halides, carbonyls, cyclopentadienyls and β-diketonates, with no amide or alkoxide. Some vibrations, single points and gases' shapes were redone after its first scores. On 69 measured crystals the enthalpy's mean error was 13% in rev-vdW-DF2, 13% in r²SCAN-D4, 19% in r²SCAN+rVV10 and 11% in PBE0-D4, with biases of +8%, +3%, +17% and +3%. Part of that is the measurements', as two of one compound differ by 13% on average, in the 39 that have several. In rev-vdW-DF2 the change between 92 like pairs was off by 14 kJ/mol (81% of its mean size), with the right sign in 40 of the 53 changes of 10 kJ/mol or more. On 29, the kelvins at which a measured pressure is reached were off by 8%, 12%, 8% and 12%, in that order of methods, and the pressures by a mean 1.0, 1.6, 1.0 and 1.7 powers of ten. For the 16 metal-organics, hypothetical packings included, log10 of the calculated pressure over the measured one averaged +1.2, +1.9, +0.1 and +2.4, and 9 M(acac)3's entropies of sublimation were 12 to 20% too high, which r²SCAN+rVV10's high enthalpies offset. Hypothetical packings were off by 24% in 25 enthalpies and 15% in 6 temperatures, in rev-vdW-DF2. The worst temperature, ZrBr4's, was off by -44%."], "members": [{"member": "Cd2(S2CNEt2)4 (S2CNEt2 is CCN(CC)C(=S)[S-]) in P2_1/c, COD 8100548", "rev-vdW-DF2": 534.0, "r²SCAN-D4": 496.0, "r²SCAN+rVV10": 554.0, "PBE0-D4": 499.0}, {"member": "Cd2(C7H12NS2)4 (C7H12NS2 is CC1CCN(C(=S)[S-])CC1) in P-1, COD 1551698", "note": "Free CdC14H24N2S4 (the monomer) has 2 modes under 15 cm⁻¹ in size. Unless it's only a group's turning, such a mode swings too far in the harmonic model, and each may overstate the pressure two to four times.", "rev-vdW-DF2": 571.0, "r²SCAN-D4": 521.0, "r²SCAN+rVV10": 583.0, "PBE0-D4": 536.0}, {"member": "Cd2(C7H14NS2)4 (C7H14NS2 is CC(C)N(C(=S)[S-])C(C)C) in P2_1/c, COD 2008195", "note": "Free CdC14H28N2S4 (the monomer) has 2 modes under 15 cm⁻¹ in size. Unless it's only a group's turning, such a mode swings too far in the harmonic model, and each may overstate the pressure two to four times.", "rev-vdW-DF2": 554.0, "r²SCAN-D4": 512.0, "r²SCAN+rVV10": 577.0, "PBE0-D4": 510.0}], "agreement": {"margin": 5.0, "all methods": {"on_each_member's_sign": {"agree": 3, "disagree": 0}, "on_each_pair's_order": {"agree": 3, "disagree": 0}}, "r²SCAN-D4 against rev-vdW-DF2": {"on_each_member's_sign": {"agree": 3, "disagree": 0}, "on_each_pair's_order": {"agree": 3, "disagree": 0}, "mean_difference": -43.3, "mean_absolute_difference_as_percent_of_the_mean_size": 7.8, "mean_absolute_difference_in_changes_between_members_as_percent_of_their_mean_size": 32.4}, "r²SCAN+rVV10 against rev-vdW-DF2": {"on_each_member's_sign": {"agree": 3, "disagree": 0}, "on_each_pair's_order": {"agree": 3, "disagree": 0}, "mean_difference": 18.3, "mean_absolute_difference_as_percent_of_the_mean_size": 3.3, "mean_absolute_difference_in_changes_between_members_as_percent_of_their_mean_size": 29.7}, "PBE0-D4 against rev-vdW-DF2": {"on_each_member's_sign": {"agree": 3, "disagree": 0}, "on_each_pair's_order": {"agree": 3, "disagree": 0}, "mean_difference": -38.0, "mean_absolute_difference_as_percent_of_the_mean_size": 6.9, "mean_absolute_difference_in_changes_between_members_as_percent_of_their_mean_size": 24.3}}}]}